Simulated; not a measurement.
{"formula": "Ag4Au5In", "space_group": "P4/mmm", "property": "Bader charges", "method": {"name": "r²SCAN, with Bader's analysis of the density", "program": "our DFT code", "known_error": "In our tests on over 100 crystals, our DFT code's and VASP's mean charges of an element differed by 0.01 e in the median, and by about 0.3 e at most, in perchlorates, where our DFT code's match a calculation with all the electrons."}, "notes": ["Sites are numbered by element in the order of the structure's list, and are given only where an element's atoms differ by 0.05 e or more.", "A Bader charge is not an oxidation state: in a salt it's usually smaller, and in an alloy it also counts how the atoms share the space.", "Our own script averages the atoms' charges, and gives any maximum of the density on a bond between two like atoms of a non-metal or metalloid to those atoms.", "Electrons between the atoms, as in an electride, count as an atom's unless the density has a maximum there.", "The values leave out spin–orbit coupling."], "values": {"mean_charges_e": {"Ag": 0.22, "Au": -0.34, "In": 0.83}, "charges_of_unlike_sites_e": {"Au1": -0.24, "Au2": -0.25, "Au3": -0.48}, "mean_basin_volumes_Å3": {"Ag": 16.0, "Au": 20.1, "In": 16.1}}, "structure": {"cell": {"a": 3.532, "c": 14.484}, "sites": [["Ag", "2g", 0, 0, 0.0984], ["Ag", "2g", 0, 0, 0.2955], ["Au", "1c", 0.5, 0.5, 0], ["Au", "2h", 0.5, 0.5, 0.1966], ["Au", "2h", 0.5, 0.5, 0.396], ["In", "1b", 0, 0, 0.5]], "relaxed_in": "r²SCAN", "starting_structure": "a calculated one from the Alexandria database"}, "ground_state": {"method": "r²SCAN", "program": "our DFT code", "energy_above_hull_meV_per_atom": 46, "magnetic_order": "none"}, "run_times": {"this_property": ["Our DFT code, r²SCAN single point with Bader charges (10 atoms, 484 k-points): 42 s on 4 vCPUs (Intel Xeon)."]}}